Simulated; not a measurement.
{"formula": "NaLi4Pa3Se8", "space_group": "R-3m", "property": "relaxed structure and formation energy", "method": {"name": "r²SCAN", "program": "dft", "known_error": "On compounds of Pa to Cm in our tests, with or without rVV10, it missed over 50 measured formation enthalpies by 0.07 to 0.08 eV per atom and 147 volumes by 2.2% on average. Its competing phases and elements may have used any of our builds. Put on one zero, their energies agreed within 0.13 meV per atom in nine of ten, but about one magnetic run in fifty ended in another state."}, "notes": ["A learned potential took the relaxation's first steps, and DFT finished it. No distortion of lower symmetry was looked for, except any that an order of spins or orbitals brings, so the crystal may be unstable against one.", "The values with spin–orbit coupling rest on a further run, with no atom moved and the spins started along c. All the others leave it out. With Pa to Cm we haven't tested the coupling's effect on the formation energy against measurement, and it can differ much between functionals and between programs.", "The hull is built from a list of measured and predicted phases of these elements, in the same method. Most of those were relaxed by a learned potential and then loosely by DFT, which in a few left the potential's cell as it was.", "In our tests the cohesive energies of Th to Cm missed by up to 1 eV per atom.", "The states at the Fermi level are averaged over about 0.1 eV.", "A label such as Li1 counts that element's sites, in the structure's order.", "The formation energy is relative to bcc Na, bcc Li, tetragonal Pa and trigonal Se.", "Our list of phases has no other structure of this formula, so none was compared.", "Few compounds of Pa have been made, so a missing competing phase is likelier than usual.", "A partly filled 5f shell has several states in r²SCAN, and a calculation can end in one that is up to 0.1 eV per atom above the lowest, with another gap and another ranking of the magnetic orders.", "The moments on protactinium are the spins alone, without the orbital moment, which opposes the spin and is usually as large or larger. The real moments on protactinium, and their order, may be quite different, or they may vanish.", "Protactinium has no stable isotope, so this crystal is radioactive.", "r²SCAN puts the filled 5f levels of protactinium too high and the empty ones too low, which can close a gap, and then makes its magnetic order unreliable.", "r²SCAN can give a metal moments that are too large, or that the real one lacks, and can choose the wrong order."], "structure": {"cell": {"a": 8.211, "c": 19.577}, "sites": [["Na", "3a", 0, 0, 0], ["Li", "3b", 0, 0, 0.5], ["Li", "9d", 0.5, 0, 0.5], ["Pa", "9e", 0.5, 0, 0], ["Se", "6c", 0, 0, 0.2469], ["Se", "18h", 0.1624, 0.8376, 0.5819]], "relaxed_in": "r²SCAN", "before_relaxation": {"source": "a calculated one from the Alexandria database", "space_group": "R-3m", "cell": {"a": 8.167, "c": 19.555}, "sites": [["Na", "3a", 0, 0, 0], ["Li", "3b", 0, 0, 0.5], ["Li", "9d", 0.5, 0, 0.5], ["Pa", "9e", 0.5, 0, 0], ["Se", "6c", 0, 0, 0.2462], ["Se", "18h", 0.1622, 0.8378, 0.5813]]}}, "values": {"formation_energy_eV_per_atom": -1.533, "energy_above_hull_meV_per_atom": 31, "cohesive_energy_eV_per_atom": 4.45, "band_gap_eV": 0.0, "states_at_fermi_level_per_eV_per_atom": 0.41, "unenhanced_sommerfeld_coefficient_mJ_per_K2_per_mol_of_atoms": 0.96, "density_g_per_cm3": 6.0, "volume_Å3_per_atom": 23.81, "magnetic_order": "ferromagnetic", "kind_of_order_is_decided_in_this_method": true, "net_moment_μB_per_formula_unit": 4.0, "formation_energy_with_spin_orbit_eV_per_atom": -1.531, "band_gap_with_spin_orbit_eV": 0.0, "states_at_fermi_level_with_spin_orbit_per_eV_per_atom": 0.5, "dimensions_of_bonding": 3, "is_polar": false, "nearest_neighbours_Å": {"Li–Se": 2.81, "Pa–Se": 2.87, "Na–Se": 2.94}, "neighbours": {"Na": "6 Se at 2.94 Å [NaSe₆ octahedron]", "Li1": "6 Se at 2.81 Å [LiSe₆ octahedron]", "Li2": "6 Se (2 at 2.84 and 4 at 2.89 Å) [LiSe₆ octahedron, angles 86 to 94°]", "Pa": "6 Se (4 at 2.87 and 2 at 2.91 Å) [PaSe₆ octahedron]", "Se1": "3 Li at 2.84 Å and 3 Pa at 2.91 Å", "Se2": "3 Li (1 at 2.81 and 2 at 2.89 Å), 2 Pa at 2.87 Å and 1 Na at 2.94 Å"}, "lowest_mixture_of_other_formulas": [{"formula": "Li2PaSe3", "space_group": "Fddd", "share_of_atoms": 0.562, "formation_energy_eV_per_atom": -1.561, "structure_is_by_analogy": true}, {"formula": "Na2PaSe3", "space_group": "C2/m", "share_of_atoms": 0.188, "formation_energy_eV_per_atom": -1.61, "structure_is_from": "OQMD"}, {"formula": "Pa2Se3", "space_group": "Pnma", "share_of_atoms": 0.156, "formation_energy_eV_per_atom": -1.596, "structure_is_by_analogy": true}, {"formula": "Li2Se", "space_group": "Fm-3m", "share_of_atoms": 0.094, "formation_energy_eV_per_atom": -1.429, "structure_is_from": "the Materials Project"}], "energy_above_that_mixture_meV_per_atom": 31}, "notes_on_the_results": {"notes": ["Through its 6 Se, Na shares edges with 6 Li and 6 Pa, and corners with 6 Li. Through its 6 Se, Li1 shares edges with 6 Li and 6 Pa, and corners with 6 Na. Through its 6 Se, Li2 shares edges with 2 Na, 6 Li and 4 Pa, and corners with 6 Pa. Through its 6 Se, Pa shares edges with 2 Na, 6 Li and 4 Pa, and corners with 6 Li."]}, "run_times": {"relaxation_and_ground_state": ["The learned potential PET-MAD, first guess at the structure, which DFT may not use (16 atoms): 12 s on 4 vCPUs (Intel Xeon).", "r²SCAN single point, 2 runs (16 atoms): 26 s (108 k-points, light settings) and 27 s (3×3×3 k-mesh, spin-polarised) on 4 vCPUs (Intel Xeon).", "r²SCAN single point, 15 runs (spin-polarised): from 6 s (16 atoms, 128 k-points, light settings) to 7.6 min (64 atoms, 80 k-points) on 16 vCPUs, summing to 22 min.", "r²SCAN relaxation, 3 runs (spin-polarised): from 32 s (16 atoms, 5×5×5 k-mesh, 5 steps) to 9.2 min (64 atoms, 36 k-points, 7 steps) on 16 vCPUs (Intel Xeon), summing to 11 min.", "r²SCAN single point with band energies, 4 runs (16 atoms, 676 k-points, spin-polarised): from 23 s to 79 s (both of those: bands at 15 k-points) on 16 vCPUs, summing to 3.9 min.", "r²SCAN single point with density of states (16 atoms, 4×4×4 k-mesh, 8×8×8 k-mesh for the density of states, spin-polarised): 34 s on 16 vCPUs (Intel Xeon).", "r²SCAN+SOC single point with density of states (16 atoms, 4×4×4 k-mesh, 8×8×8 k-mesh for the density of states): 33 s on 16 vCPUs (AMD EPYC).", "Together these used 10 vCPU-hours."]}}